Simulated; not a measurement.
{"formula": "InTe", "space_group": "Fm-3m", "property": "relaxed structure and ground state", "method": {"name": "revPBE+D3", "program": "dft", "in_general": "The crystal is relaxed with density functional theory in a plane-wave PAW code, using revPBE+D3, with spin. That is revPBE, a GGA functional, with the D3(BJ) correction for dispersion forces. DFT starts from a learned potential's guess (PET-MAD or PET-OMat) where that lies near the starting structure, and from the starting structure too where the guess goes far. A few collinear magnetic orders are tried wherever a moment survives, and the relaxation keeps the starting symmetry unless such an order lowers it. All this is at 0 K, for perfectly ordered crystals, without zero-point energy, spin–orbit coupling or a Hubbard U."}, "values": {"volume_Å3_per_atom": 29.13, "density_g_per_cm3": 6.91, "formation_energy_eV_per_atom": -0.29, "band_gap_eV": 0.0, "magnetic_order": "none"}, "structure": {"cell": {"a": 6.154}, "sites": [["In", "4a", 0, 0, 0], ["Te", "4b", 0.5, 0.5, 0.5]], "relaxed_in": "revPBE+D3", "starting_structure": "a measured one from the Crystallography Open Database", "before_relaxation": {"space_group": "Fm-3m", "cell": {"a": 6.16}, "sites": [["In", "4a", 0, 0, 0], ["Te", "4b", 0.5, 0.5, 0.5]]}}, "measured": ["Measured at an unlisted temperature: a = 6.160 Å (Science 147, 1569, 1965; COD 1539306). That crystal was made under high pressure. The relaxed volume is 0.3% smaller."], "notes_on_the_results": {"notes": ["Relaxed InTe: space group Fm-3m, 2 atoms in the primitive cell, 29.13 Å³ per atom, 6.91 g/cm³", "Neighbours: In has 6 Te at 3.08 Å [InTe₆ octahedron]. Te has 6 In at 3.08 Å.", "Formation energy: −0.290 eV per atom, from fcc In (space group Fm-3m, not its usual form) and trigonal Te (space group P3_121).", "Magnetism: no moments survive from a start with parallel spins. The first, coarse run had moments, which died in the relaxation.", "Band gap (revPBE+D3): none, so it is a metal. The density of states at the Fermi level, averaged over about 0.1 eV, is 0.44 per eV per atom."]}, "run_times": {"this_calculation": ["revPBE+D3 single point, 3 runs (2 atoms): from 3 s (5×5×5 k-mesh, spin-polarised) to 4 s (1,024 k-points, spin-polarised, light settings) on 4 vCPUs (AMD EPYC), summing to 10 s.", "revPBE+D3 relaxation, 3 runs (2 atoms, 4 steps): from 5 s (15×15×15 k-mesh) to 8 s (12×12×12 k-mesh, spin-polarised) on 4 vCPUs, summing to 19 s.", "revPBE+D3 single point with band energies (2 atoms, 9×9×9 k-mesh, bands at 132 k-points): 4 s on 4 vCPUs (AMD EPYC).", "s-dftd3, D3 dispersion energies at several volumes (2 atoms): 1 s on 4 vCPUs (AMD EPYC).", "Together these used 2.3 vCPU-minutes."]}}